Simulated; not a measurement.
{"formula": "RbLaMo2O8", "space_group": "P4/nnc", "property": "electronic permittivity and Born charges", "method": {"name": "HSE06 perturbation theory, with the ions held, on the structure from r²SCAN", "program": "our DFT code", "known_error": "In our tests of HSE06 on 19 crystals without moments, the electronic permittivity was typically 2% from the measured one, and at worst 35% too low."}, "notes": ["The indices and the reflectance, at normal incidence, hold well below the gap and above the vibrations, and the polarisability is by Clausius and Mossotti's relation. A single permittivity is a mean over directions, and the single index and the reflectance follow from the mean electronic permittivity. The principal indices are listed lowest first, and the birefringence is their spread.", "Tensors have x along a and y in the plane of a and b, and a Born tensor is that of the atom at its site's listed position, with a row for each direction of the field.", "The structure's stability wasn't tested in HSE06.", "The remaining notes are on the crystal's structure and ground state.", "In a wide-gap oxide of Ti, V, Nb, Ta, Mo or W, the gap in r²SCAN is typically 0 to 15% below the measured edge of absorption, by our tests."], "values": {"electronic_permittivity": 3.32, "refractive_index": 1.82, "principal_refractive_indices": [1.819, 1.819, 1.828], "birefringence": 0.01, "reflectance_below_the_gap": 0.085, "electronic_polarisability_Å3_per_formula_unit": 20.5, "electronic_permittivity_tensor": [[3.31, 0, 0], [0, 3.31, 0], [0, 0, 3.34]], "born_charges_e": [{"site": "Rb", "mean": 1.29, "tensor": [[1.31, 0, 0], [0, 1.31, 0], [0, 0, 1.26]]}, {"site": "La", "mean": 5.01, "tensor": [[4.93, 0, 0], [0, 4.93, 0], [0, 0, 5.17]]}, {"site": "Mo", "mean": 4.36, "tensor": [[4.36, 0.3, 0], [-0.3, 4.36, 0], [0, 0, 4.35]]}, {"site": "O", "mean": -1.88, "tensor": [[-2.49, -0.51, 1.35], [-0.54, -1.25, 0.47], [1.36, 0.5, -1.89]]}]}, "structure": {"origin_choice": 2, "cell": {"a": 6.376, "c": 9.695}, "sites": [["Rb", "2a", 0.25, 0.25, 0.25], ["La", "2b", 0.25, 0.25, 0.75], ["Mo", "4d", 0.25, 0.75, 0], ["O", "16k", 0.0597, 0.6346, 0.1091]], "relaxed_in": "r²SCAN", "starting_structure": "a calculated one from the Materials Project"}, "ground_state": {"method": "r²SCAN", "program": "our DFT code", "energy_above_hull_meV_per_atom": 0, "magnetic_order": "none"}, "notes_on_the_results": {"notes": ["The remaining notes are on the crystal's structure and ground state.", "An estimate puts this formula's other structure higher. It rests on a stored DFT result in VASP's r²SCAN, shifted by a fit to the scale of our DFT code's r²SCAN. Only the shift depends on a structure that a learned potential relaxed."]}, "run_times": {"this_property": ["Our DFT code, HSE06 single point (24 atoms, 8 k-points): 10 s on 16 vCPUs (Intel Xeon).", "Our DFT code, HSE06 DFPT permittivity and Born charges with their ground state (24 atoms, 8 k-points, further k-points of its own for the field's response): 75 s on 16 vCPUs (Intel Xeon).", "Together these used 23 vCPU-minutes."]}}